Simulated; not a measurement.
{"formula": "BaLaCrO4", "space_group": "I4mm", "property": "phonon spectrum", "method": {"name": "harmonic phonons by finite displacements in r²SCAN+U", "program": "The DFT code for the forces and phonopy 4.13 for the dynamical matrices, with our own scripts for the force constants, their interpolation and the sums", "known_error": "In our tests of r²SCAN on magnetic insulators, mostly with a U, the highest optical frequency at Γ, without any longitudinal shift, was typically 1% from the measured one and at worst 35% (17 crystals), and the entropy, which lacks the spins' part, up to 22% too low (4). Those tests had phonopy's usual interpolation, and not this one, which hasn't been tested against measurement. It's least sure for the softest sound waves, which it can make too stiff or too soft, and so for the displacements, above all in layers, chains or molecules."}, "notes": ["The force constants are from frozen waves at 5 distinct wavevectors, on a superlattice that is at least 7 Å across.", "Its magnetic state has less symmetry than its space group, as has any distortion that comes with it, which can split modes, and where it makes two kinds of one named point, the softer is listed.", "The LO–TO splitting is from Born charges and ε∞ found by perturbation theory with PBEsol+U, on the crystal as relaxed in PBEsol+U, with a U of 2.8 eV on Cr, so the longitudinal modes and the highest frequency are less sure than the rest.", "The optical frequencies at Γ are without the shift of the longitudinal modes.", "On a superlattice under 10 Å across the displacements may be off by 5% or more, since it has few of the long waves on which they rest.", "The sums over the modes are given whether or not the crystal survives to each temperature, and leave out anharmonicity, thermal expansion and the spins' part.", "An instability between the calculated wavevectors could be missed, as could a weak one to a uniform strain.", "The Debye temperature is that of a Debye spectrum with the same mean frequency, and can lie far from the usual one, which rests on the sound waves.", "Wavevectors q are in the reciprocal axes of the conventional cell.", "The remaining notes are on the crystal's structure and ground state.", "In our tests on oxides, the gap in r²SCAN with a U missed measured ones by 0.5 eV on average, and was about as often too wide as too narrow.", "r²SCAN+U can choose the wrong magnetic order, or give one to a crystal that really has none."], "values": {"has_imaginary_modes": false, "highest_frequency_cm-1": 734, "optical_frequencies_at_gamma_cm-1": [95, 95, 143, 143, 191, 214, 260, 260, 271, 281, 281, 328, 383, 383, 461, 527, 565, 565], "highest_longitudinal_frequency_at_gamma_cm-1": 657, "frequencies_at_zone_boundary_cm-1": {"q = (1/2, 1/2, 0)": [46, 60, 122, 124, 128, 152, 171, 198, 201, 262, 268, 278, 307, 362, 367, 408, 413, 460, 505, 598, 734], "q = (0, 0, 1)": [68, 68, 77, 77, 136, 139, 139, 146, 219, 241, 241, 299, 299, 327, 382, 382, 397, 498, 565, 565, 594], "q = (1/2, 0, 1/2)": [84, 97, 107, 116, 136, 153, 174, 184, 241, 266, 278, 321, 333, 336, 338, 380, 423, 486, 522, 560, 693]}, "dispersion_cm-1": {"(ζ, 0, 0)": {"ζ = 0": [0, 0, 0, 95, 104, 143, 191, 207, 214, 260, 263, 271, 281, 289, 328, 383, 450, 461, 527, 565, 657], "ζ = 1/4*": [65, 71, 96, 109, 122, 156, 168, 186, 241, 271, 271, 286, 299, 312, 354, 370, 436, 473, 523, 563, 675], "ζ = 1/2*": [84, 97, 100, 133, 134, 145, 174, 180, 240, 279, 280, 309, 334, 335, 340, 380, 425, 480, 526, 560, 693], "ζ = 3/4*": [80, 81, 90, 116, 142, 154, 154, 168, 230, 256, 258, 310, 312, 331, 361, 368, 427, 476, 529, 563, 663], "ζ = 1": [68, 68, 77, 77, 136, 139, 139, 146, 219, 241, 241, 299, 299, 327, 382, 382, 397, 498, 565, 565, 594]}, "(ζ, ζ, 0)": {"ζ = 0": [0, 0, 0, 95, 104, 143, 191, 207, 214, 260, 263, 271, 281, 289, 328, 383, 450, 461, 527, 565, 657], "ζ = 1/8*": [49, 62, 84, 100, 100, 160, 178, 197, 237, 258, 268, 275, 288, 306, 341, 377, 441, 467, 523, 567, 666], "ζ = 1/4*": [87, 88, 96, 108, 124, 160, 186, 191, 261, 263, 271, 277, 290, 343, 358, 380, 420, 471, 517, 576, 690], "ζ = 3/8*": [72, 74, 115, 118, 129, 153, 180, 196, 228, 267, 269, 283, 292, 366, 382, 393, 399, 466, 509, 590, 720], "ζ = 1/2": [46, 60, 122, 124, 128, 152, 171, 198, 201, 262, 268, 278, 307, 362, 367, 408, 413, 460, 505, 598, 734]}, "(0, 0, ζ)": {"ζ = 0": [0, 0, 0, 95, 95, 143, 143, 191, 228, 260, 260, 281, 281, 328, 383, 383, 433, 472, 565, 565, 590], "ζ = 1/4*": [21, 21, 40, 94, 94, 142, 142, 188, 227, 255, 256, 285, 286, 328, 383, 383, 426, 478, 565, 565, 591], "ζ = 1/2*": [41, 41, 77, 91, 91, 141, 141, 179, 224, 248, 248, 292, 292, 327, 383, 383, 413, 487, 565, 565, 592], "ζ = 3/4*": [58, 58, 84, 84, 111, 139, 139, 164, 221, 243, 243, 297, 297, 327, 382, 383, 402, 495, 565, 565, 593], "ζ = 1": [68, 68, 77, 77, 136, 139, 139, 146, 219, 241, 241, 299, 299, 327, 382, 382, 397, 498, 565, 565, 594]}}, "density_of_states": {"bin_width_cm-1": 40, "percent_of_modes": [0, 5, 13, 11, 9, 2, 13, 9, 6, 9, 4, 4, 3, 2, 5, 0, 1, 3, 0]}, "mean_frequency_cm-1": 292, "mean_frequency_by_element_cm-1": {"Ba": 127, "La": 127, "Cr": 314, "O": 369}, "debye_temperature_of_the_mean_frequency_K": 561, "widest_gap_cm-1": 10, "branch_groups": [{"branches": 17, "range_cm-1": [0, 450], "kinetic_energy_percent": {"O": 49, "Ba": 18, "La": 18, "Cr": 16}}, {"branches": 4, "range_cm-1": [460, 734], "kinetic_energy_percent": {"O": 90}}], "zero_point_energy_meV_per_atom": 54.4, "vibrational_free_energy_meV_per_atom": {"50 K": 54, "100 K": 52, "200 K": 40, "298 K": 20, "600 K": -80, "1000 K": -269}, "vibrational_entropy_J_per_K_mol_atoms": {"50 K": 1.7, "100 K": 6.4, "200 K": 15.8, "298 K": 23.4, "600 K": 39.1, "1000 K": 51.4}, "isochoric_heat_capacity_J_per_K_mol_atoms": {"50 K": 4.0, "100 K": 9.9, "200 K": 17.3, "298 K": 20.6, "600 K": 23.7, "1000 K": 24.5}, "isochoric_specific_heat_at_298_K_J_per_g_K": 0.368, "mean_on_site_force_constant_N_per_m": {"Ba": 149, "La": 166, "Cr": 346, "O": 152}, "rms_displacement_along_one_axis_at_298_K_Å": {"Ba": 0.067, "La": 0.074, "Cr": 0.057, "O": 0.091}, "rms_displacement_along_one_axis_at_0_K_Å": {"Ba": 0.033, "La": 0.034, "Cr": 0.035, "O": 0.06}, "rms_displacement_by_axis_at_298_K_Å": {"Ba": {"c": 0.06, "perpendicular to c": 0.07}, "La": {"c": 0.061, "perpendicular to c": 0.08}, "Cr": {"c": 0.065, "perpendicular to c": 0.052}, "O": {"c": 0.089, "perpendicular to c": 0.093}}}, "structure": {"cell": {"a": 3.934, "c": 12.773}, "sites": [["Ba", "2a", 0, 0, 0], ["La", "2a", 0, 0, 0.2829], ["Cr", "2a", 0, 0, 0.645], ["O", "2a", 0, 0, 0.4738], ["O", "2a", 0, 0, 0.8008], ["O", "4b", 0, 0.5, 0.1547]], "relaxed_in": "r²SCAN+U (U = 1 eV on Cr)", "starting_structure": "a calculated one from the Alexandria database"}, "ground_state": {"method": "r²SCAN+U", "program": "dft", "energy_above_hull_meV_per_atom": 6, "magnetic_order": "antiferromagnetic"}, "notes_on_the_results": {"notes": ["For the interpolation, each force constant, apart from the dipoles' part, which is summed by Ewald's method, is shared among its pair's periodic images, with weights that fall as the seventh power of their distance, and the shares are then adjusted to meet Born and Huang's conditions of rotational invariance and zero stress. That leaves the modes at the superlattice's own wavevectors as they were calculated.", "The zone's boundary is listed only where a wave doubles the cell. The softest mode there has 52% of its kinetic energy on La and 47% on O, and moves the atoms mostly perpendicular to c. O moves furthest.", "The forces are those of its calculated antiferromagnetic order at 0 K.", "The dispersion's lines are in the reciprocal axes of the conventional cell, and run from Γ up to the wave that doubles the primitive cell. A point with * is interpolated, which is least sure for the lowest branches, and can make a real mode imaginary, or an imaginary one real. At ζ = 0 the longitudinal modes have their shift for that direction. On a superlattice under 10 Å across, a low mode with * can be off by half or more, as one was in our test of HfVGe. The moments make some equivalent directions unlike. Each line is only one of those, and its indices don't say which."]}, "run_times": {"this_property": ["r²SCAN+U single point (14 atoms, 128 k-points, spin-polarised): 32 s on 4 vCPUs (AMD EPYC).", "r²SCAN+U single point, 56 runs (spin-polarised): from 12 s (14 atoms, 128 k-points) to 41 s (28 atoms, 64 k-points) on 16 vCPUs (AMD EPYC), summing to 23 min.", "PBEsol+U single point, 2 runs (14 atoms, spin-polarised): 12 s (48 k-points) and 20 s (200 k-points) on 4 vCPUs (AMD EPYC).", "PBEsol+U relaxation (14 atoms, 48 k-points, spin-polarised, 7 steps): 30 s on 4 vCPUs (AMD EPYC).", "PBEsol+U single point with band energies (14 atoms, 200 k-points, bands at 59 k-points, spin-polarised): 15 s on 16 vCPUs (AMD EPYC).", "PBEsol+U single point with band energies (14 atoms, 200 k-points, bands at 15 k-points, spin-polarised): 24 s on 4 vCPUs (AMD EPYC).", "PBEsol+U DFPT permittivity and Born charges with their ground state (14 atoms, 96 k-points, further k-points of its own for the field's response, spin-polarised): 44 s on 16 vCPUs (AMD EPYC).", "phonopy, phonon spectrum and thermal properties from given force constants (7 atoms): 2 s on 4 vCPUs (AMD EPYC).", "phonopy, phonon spectrum and thermal properties from given force constants (7 atoms): 10 s on 1 vCPU (Intel Xeon).", "phonopy, phonon density of states from given force constants (7 atoms): 4 s on 1 vCPU (Intel Xeon).", "phonopy, phonon dispersion from given force constants (7 atoms): 1 s on 1 vCPU (Intel Xeon).", "Together these used 6.6 vCPU-hours."]}}